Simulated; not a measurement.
{"property": "core-level binding energies and their shifts (XPS)", "surface": "bare TiN(100)", "species": "What this step leaves on the surface.", "step": "Dissociative adsorption, on bare TiN(100): MoO₂Cl₂ dissociates at its bond to Cl", "equation": "MoO₂Cl₂ → MoO₂Cl* + Cl*", "notation": "A star marks what is bound to the surface.", "molecules": ["MoO₂Cl₂, dichlorodioxomolybdenum"], "structure_from": "r²SCAN+rVV10 in our DFT code relaxed it, after a search with a learned potential. In that functional the step's energy is -4.26 eV, where a negative one is downhill. That doesn't show that the step occurs, and the product may have lower forms.", "series": ["Core levels after a step on several surfaces: MoO₂Cl₂ dissociates at its bond to Cl, changing the surface", "Core levels after a step on bare TiN(100): a precursor of Mo dissociates at its bond to Cl, changing the rest of the precursor", "Core levels after a step on bare TiN(100): MoO₂Cl₂ loses one Cl after another, the first as it arrives from the gas, changing the number of ligands already lost"], "slab": "The slab was cut from the bulk crystal, with 4 atomic layers. The lowest 2 are held at the bulk's places. Here its cell has 52 Ti, 52 N, Mo, 2 O and 2 Cl in all, on 1.16 nm², which makes 0.86 of the added species per nm².", "definition": "A binding energy is the energy that takes one electron out of that atom's core shell, with the other electrons relaxed and the nuclei held, as in the main line of an X-ray photoelectron spectrum (XPS). It counts from the Fermi level. For a shift from a gas, the clean face's work function is added. A shift is this line less the other, so that a positive one is a higher binding energy. Its initial-state part is the change in the depth of the shell's Kohn–Sham level without a hole, and its final-state part is the rest, which is negative where the hole is better screened. Satellites, multiplets and vibrations are left out.", "method": "Plane-wave PAW DFT in VASP 6.6.1, in r²SCAN, RPBE and PBEsol, all on that one structure, with a cutoff of 450 eV, real-space projectors, Gaussian smearing of 0.15 eV, a Γ-centred 3×3 mesh, and the Coulomb kernel cut off across the vacuum. The PAW files are Ti_sv, N_GW, Mo_sv, O and Cl_GW. Each energy is the difference of two self-consistent total energies, with and without the hole (ΔSCF). The hole is spherical and has no spin, and the rest of the core is frozen. The runs have no spin. The electron goes to the Fermi level. Our own classical correction, for a charge and its mirror image with the calculated dipole, takes out the repulsion of the hole's periodic images. Charges are Bader's, from critic2, and count the hole's own. They're only a rough guide to a shift, since a hole makes its atom's basin swell, and the border between two atoms of one element moves easily. So a species' gain of Bader electrons overstates what the hole draws from the slab, most of all where its atom is bonded to the surface. A bond here is a distance within about 0.4 Å of the sum of two covalent radii.", "scale": "The calculation gives only differences, so each functional is made to match one measured line of each element, which no shift depends on: Mo 3d5/2 at 227.9 eV from the Fermi level in molybdenum (as given by the X-Ray Data Booklet); Cl 2p3/2 at 207.39 eV in HCl gas (as given by Beach, 1985); O 1s at 539.9 eV in H2O gas (as given by Ozaki et al., 2016); Ti 2p3/2 at 453.8 eV from the Fermi level in titanium (as given by the X-Ray Data Booklet); N 1s at 405.52 eV in NH3 gas (as given by Jana and Herbert, 2023).", "known_errors": "Our lab check was on faces of metals, clean and with atoms or small molecules. r²SCAN missed 19 measured shifts of the substrate's own top atoms by 0.07 eV on average, or 20% of their mean size (RPBE by 0.06 eV and PBEsol by 0.06 eV), and by 0.1 at most, and had the right sign in 15 of the 15 of 0.2 eV or more. It missed 34 binding energies by 0.20 eV on average, or 0.05% (RPBE by 0.26 eV and PBEsol by 0.27 eV), and by 0.7 at most. In a change of those from one species or surface to another it missed by 0.29 eV, or 23% of the changes' mean size. That met our own marks. It had no case like this one, with such a species on this sort of substrate, so these values' errors may be larger. A transition metal's own line in a compound is less sure: r²SCAN missed 6 measured shifts of Ti, Cr, Fe and Co between gases by 0.45 eV on average, or 18% (HSE06 by 0.30 eV). The scale of Mo and Ti is set in a metallic crystal, and carries over to other materials less well. On such scales r²SCAN's binding energies of gases were off from measurements by -0.1 to +0.1 eV for Sn, -1.2 to -0.3 eV for Ti, -1.1 to -0.3 eV for Cr, +0.3 to +0.4 eV for Fe and +0.2 to +0.9 eV for Co (at most 0.3%), and no other element was tested. A distance between such a line and another element's has that error too, and shifts between like compounds should be surer. On the molecules by which we chose the PAW files, r²SCAN's shifts differed on average from those of all-electron PySCF, whose whole core relaxes, by 0.17 eV for Mo (3%; 4 molecules; 0.04 eV in the final-state part alone), 0.09 eV for Cl (3%; 7 molecules; 0.03 eV in the final-state part alone), 0.03 eV for O (2%; 8 molecules; 0.05 eV in the final-state part alone), 0.09 eV for Ti (3%; 3 molecules; 0.10 eV in the final-state part alone) and 0.04 eV for N (1%; 8 molecules; 0.02 eV in the final-state part alone). In tests on Al, Cu or Ru, a line moved by 0.02 eV on average and 0.07 at most with the holes twice as far apart, at the same coverage (6 holes, in PBEsol); by 0.01 eV on average and 0.02 at most with a finer k-mesh (6 holes, in PBEsol); by 0.04 eV on average and 0.14 at most with a cutoff of 600 eV and exact projectors (6 holes, in r²SCAN). At the top of a tall species the holes' distance moved one by 0.11 eV. No thicker slab of a metal was tested. No shift of a surface species from a free molecule was checked against measurements, and such a one also has the error of the face's vacuum level. The lines are for this coverage, and include the field of the species in the other cells. In three PBEsol tests outside metals, a quarter of the coverage moved a line by 0.14 to 0.37 eV, or 14 to 27% of the species' change to the vacuum level. A line also depends on its structure: bonds 0.02 Å shorter moved one molecule's Hf 4f by 0.22 eV.", "substrate": {"about": "Its own lines are of a hole in a supercell of 128 atoms of the bulk crystal, at the slab's calculated lattice. The scales' crystals have lattices of their own, so even a pure metal's line can differ a little from the one that sets its scale.", "binding_energy_eV": {"Ti 2p3/2": {"r²SCAN": 454.73, "RPBE": 454.75, "PBEsol": 454.76}, "N 1s": {"r²SCAN": 397.22, "RPBE": 397.22, "PBEsol": 397.43}}, "clean_face's_work_function_eV": {"r²SCAN": 2.71, "RPBE": 2.63, "PBEsol": 2.91}, "work_function_with_the_species_in_r²SCAN_eV": 4.28}, "lines": [{"line": "Mo 3d5/2", "atom": "Mo1", "which_is": "Mo in ClMoO2, bonded to 2 O and Cl, and to N and Ti of the surface", "atoms_like_it_with_itself": 1, "bond_lengths_ang": {"O": [1.79, 1.87], "Cl": [2.4], "surface N": [2.08], "surface Ti": [2.45]}, "height_over_the_clean_face's_outermost_heavy_atom_ang": 2.0, "binding_energy_eV": {"r²SCAN": 229.02, "RPBE": 228.94, "PBEsol": 228.94}, "shifts": [{"from": "free MoO2Cl2's Mo bonded to 2 O and 2 Cl", "eV": {"r²SCAN": -7.89, "RPBE": -7.58, "PBEsol": -7.3}, "initial-state_part_in_r²SCAN_eV": -4.01, "final-state_part_in_r²SCAN_eV": -3.88}], "in_r²SCAN": {"bader_charge_without_and_with_the_hole_e": [1.67, 1.32], "species'_gain_of_bader_electrons_with_the_hole": 1.15, "correction_for_the_hole's_images_already_included_eV": 0.0}}, {"line": "Cl 2p3/2", "atom": "Cl2", "which_is": "Cl, bonded to Ti of the surface", "atoms_like_it_with_itself": 1, "bond_lengths_ang": {"surface Ti": [2.32]}, "height_over_the_clean_face's_outermost_heavy_atom_ang": 2.4, "binding_energy_eV": {"r²SCAN": 198.03, "RPBE": 198.03, "PBEsol": 198.0}, "shifts": [{"from": "free MoO2Cl2's Cl bonded to Mo", "eV": {"r²SCAN": -5.81, "RPBE": -5.77, "PBEsol": -5.67}, "initial-state_part_in_r²SCAN_eV": -3.65, "final-state_part_in_r²SCAN_eV": -2.16}], "in_r²SCAN": {"bader_charge_without_and_with_the_hole_e": [-0.67, 0.0], "species'_gain_of_bader_electrons_with_the_hole": 0.45, "correction_for_the_hole's_images_already_included_eV": -0.05}}, {"line": "O 1s", "atom": "O3", "which_is": "O in ClMoO2, bonded to Mo, and to Ti of the surface", "atoms_like_it_with_itself": 2, "bond_lengths_ang": {"Mo": [1.87], "surface Ti": [1.89]}, "height_over_the_clean_face's_outermost_heavy_atom_ang": 2.1, "binding_energy_eV": {"r²SCAN": 530.02, "RPBE": 530.03, "PBEsol": 530.2}, "shifts": [{"from": "free MoO2Cl2's O bonded to Mo", "eV": {"r²SCAN": -5.66, "RPBE": -5.59, "PBEsol": -5.36}, "initial-state_part_in_r²SCAN_eV": -2.9, "final-state_part_in_r²SCAN_eV": -2.76}], "in_r²SCAN": {"bader_charge_without_and_with_the_hole_e": [-1.04, -0.71], "species'_gain_of_bader_electrons_with_the_hole": 0.8, "range_of_the_like_atoms'_initial-state_shifts_from_this_one_eV": [0.0, 0.21], "correction_for_the_hole's_images_already_included_eV": 0.0}}, {"line": "Cl 2p3/2", "atom": "Cl4", "which_is": "Cl in ClMoO2, bonded to Mo, and to Ti of the surface", "atoms_like_it_with_itself": 1, "bond_lengths_ang": {"Mo": [2.4], "surface Ti": [2.57]}, "height_over_the_clean_face's_outermost_heavy_atom_ang": 2.6, "binding_energy_eV": {"r²SCAN": 199.52, "RPBE": 199.49, "PBEsol": 199.49}, "shifts": [{"from": "free MoO2Cl2's Cl bonded to Mo", "eV": {"r²SCAN": -4.32, "RPBE": -4.31, "PBEsol": -4.17}, "initial-state_part_in_r²SCAN_eV": -2.01, "final-state_part_in_r²SCAN_eV": -2.31}], "in_r²SCAN": {"bader_charge_without_and_with_the_hole_e": [-0.66, -0.05], "species'_gain_of_bader_electrons_with_the_hole": 0.65, "correction_for_the_hole's_images_already_included_eV": -0.03}}, {"line": "Ti 2p3/2", "atom": "Ti5", "which_is": "surface Ti bonded to 5 N, and to O and Mo of the species", "atoms_like_it_with_itself": 1, "bond_lengths_ang": {"N": [2.11, 2.14, 2.16, 2.23, 2.25], "species O": [2.01], "species Mo": [2.45]}, "height_over_the_clean_face's_outermost_heavy_atom_ang": 0.1, "binding_energy_eV": {"r²SCAN": 454.84, "RPBE": 454.81, "PBEsol": 454.8}, "shifts": [{"from": "the substrate's own line", "eV": {"r²SCAN": 0.12, "RPBE": 0.06, "PBEsol": 0.04}, "initial-state_part_in_r²SCAN_eV": -0.15, "final-state_part_in_r²SCAN_eV": 0.27}], "in_r²SCAN": {"bader_charge_without_and_with_the_hole_e": [1.8, 1.46], "correction_for_the_hole's_images_already_included_eV": 0.0}}, {"line": "N 1s", "atom": "N6", "which_is": "surface N bonded to 5 Ti, and to Mo of the species", "atoms_like_it_with_itself": 1, "bond_lengths_ang": {"Ti": [2.08, 2.13, 2.14, 2.14, 2.25], "species Mo": [2.08]}, "height_over_the_clean_face's_outermost_heavy_atom_ang": 0.0, "binding_energy_eV": {"r²SCAN": 397.46, "RPBE": 397.49, "PBEsol": 397.72}, "shifts": [{"from": "the substrate's own line", "eV": {"r²SCAN": 0.24, "RPBE": 0.27, "PBEsol": 0.29}, "initial-state_part_in_r²SCAN_eV": 0.3, "final-state_part_in_r²SCAN_eV": -0.06}], "in_r²SCAN": {"bader_charge_without_and_with_the_hole_e": [-1.71, -1.45], "correction_for_the_hole's_images_already_included_eV": 0.0}}, {"line": "Ti 2p3/2", "atom": "Ti7", "which_is": "surface Ti bonded to 5 N, and to O of the species", "atoms_like_it_with_itself": 1, "bond_lengths_ang": {"N": [2.12, 2.13, 2.14, 2.15, 2.3], "species O": [1.89]}, "height_over_the_clean_face's_outermost_heavy_atom_ang": 0.2, "binding_energy_eV": {"r²SCAN": 455.37, "RPBE": 455.31, "PBEsol": 455.29}, "shifts": [{"from": "the substrate's own line", "eV": {"r²SCAN": 0.64, "RPBE": 0.55, "PBEsol": 0.53}, "initial-state_part_in_r²SCAN_eV": 0.51, "final-state_part_in_r²SCAN_eV": 0.13}], "in_r²SCAN": {"bader_charge_without_and_with_the_hole_e": [1.95, 1.59], "correction_for_the_hole's_images_already_included_eV": 0.0}}, {"line": "Ti 2p3/2", "atom": "Ti8", "which_is": "surface Ti bonded to 5 N, and to Cl of the species", "atoms_like_it_with_itself": 2, "bond_lengths_ang": {"N": [2.1, 2.11, 2.13, 2.14, 2.14], "species Cl": [2.57]}, "height_over_the_clean_face's_outermost_heavy_atom_ang": 0.0, "binding_energy_eV": {"r²SCAN": 455.01, "RPBE": 455.0, "PBEsol": 455.0}, "shifts": [{"from": "the substrate's own line", "eV": {"r²SCAN": 0.29, "RPBE": 0.24, "PBEsol": 0.24}, "initial-state_part_in_r²SCAN_eV": 0.42, "final-state_part_in_r²SCAN_eV": -0.13}], "in_r²SCAN": {"bader_charge_without_and_with_the_hole_e": [1.85, 1.47], "range_of_the_like_atoms'_initial-state_shifts_from_this_one_eV": [0.0, 0.24], "correction_for_the_hole's_images_already_included_eV": 0.0}}], "agreement_of_the_functionals": {"shifts_whose_sign_they_agree_on": 7, "shifts_whose_sign_they_disagree_on": 0, "other_shifts_within_0.1_eV_of_zero_in_one_or_more": 1, "their_mean_span": "0.18 eV, or 6% of the shifts' mean size"}, "clean_face's_top_atoms'_binding_energies_in_r²SCAN_eV": ["N bonded to 5 Ti, 0.0 Å deep: 396.83", "Ti bonded to 5 N, 0.2 Å deep: 454.80", "N bonded to 6 Ti, 2.2 Å deep: 397.44", "Ti bonded to 6 N, 2.2 Å deep: 454.55"], "structure": {"about": "In Å, with z along the outward normal. The atoms with lines are numbered, and the rest of the species and the slab's nearest atoms follow.", "cell_ang": [[10.77, 0.0, 0.0], [0.0, 10.77, 0.0], [0.0, 0.0, 19.0]], "atoms": ["Mo1 0.00 0.00 0.00", "Cl2 2.86 -4.31 0.45", "O3 1.86 -0.22 0.09", "Cl4 -1.99 -1.21 0.59", "Ti5 -0.46 1.54 -1.86", "N6 -0.01 -0.67 -1.97", "Ti7 2.05 -0.18 -1.79", "Ti8 -2.13 -1.01 -1.97", "O -0.39 1.74 0.14", "Ti -0.01 -0.58 -4.05", "N -4.18 -1.43 -1.99", "N -2.10 -1.01 -4.08", "N -0.87 3.60 -2.03", "N 4.12 0.23 -1.99", "N -2.54 1.08 -2.01", "Ti 0.41 -2.77 -2.13", "N 2.46 -2.26 -2.05", "N -1.69 -3.11 -2.01", "N 1.66 1.92 -2.06", "N -0.44 1.48 -4.08", "N 2.05 -0.19 -4.09", "Ti 2.90 -4.34 -1.87", "N 0.39 -2.66 -4.12", "Ti 1.21 3.99 -2.12", "Ti -4.60 0.65 -2.12", "Ti -2.94 3.14 -2.12", "Ti -3.76 -3.50 -2.12", "Ti -4.16 -1.42 -4.12", "Ti -2.48 1.04 -4.13", "Ti -1.68 -3.05 -4.13", "Ti 3.71 2.30 -2.13", "Ti 4.52 -1.85 -2.11", "Ti -0.86 3.53 -4.14"]}, "run_times": ["the ground state of a slab in VASP, in PBEsol and then RPBE and then r²SCAN (109 atoms): 1,993 s on 16 vCPUs (AMD EPYC).", "a core hole of a slab in VASP, in PBEsol and then RPBE and then r²SCAN, 8 runs (109 atoms): 1,669 to 3,376 s each on 16 vCPUs (AMD EPYC)."]}